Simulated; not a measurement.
{"material": "amorphous Sn₃₇In₂₇Si₂₂Ga₁₄ oxide", "nominal_atomic_percent": {"Ga": 5.01, "In": 9.66, "O": 64.22, "Si": 7.87, "Sn": 13.24}, "how_its_cells_were_made": "The learned potential PET-MAD-S 1.6 cooled 6 melts of about 98 atoms (starting temperature 3700 to 4200 K) at 81 to 92 K/ps, with its pressure corrected to DFT's, to 45% of their starting temperature, and then to 300 K in a few ps. VASP, in r²SCAN+rVV10 without spin, then relaxed each glass's atoms and volume at 0 K. Springs kept the hot anions from pairing. So fast a quench leaves more disorder than a real glass has, and the composition may really crystallise or unmix.", "cell": "Number 4 of 6. One cell's values scatter about the glass's.", "atoms_in_the_cell": {"Ga": 5, "In": 9, "O": 63, "Si": 8, "Sn": 13}, "structure": {"method": "A learned potential's quench, last relaxed in r²SCAN+rVV10 by our DFT code.", "cubic_cell_side_angstrom": 10.776, "positions_angstrom": {"Ga": [[8.36, 3.15, 4.83], [8.05, 5.47, 8.92], [10.29, 9.43, 1.4], [2.39, 8.85, 1.96], [10.39, 5.3, 4.59]], "In": [[7.55, 1.82, 1.85], [5.96, 5.02, 1.05], [5.2, 1.65, 10.46], [2.25, 0.4, 10.46], [1.37, 0.28, 4.13], [0.03, 3.09, 2.23], [7.5, 6.79, 5.37], [3.44, 3.25, 3.17], [9.05, 10.74, 6.78]], "O": [[4.94, 8.47, 3.63], [2.19, 3.8, 8.68], [3.77, 9.94, 1.57], [10.01, 9.86, 3.21], [5.6, 8.41, 8.89], [8.83, 1.47, 0.23], [2.91, 8.68, 8.99], [3.5, 4.54, 4.85], [1.16, 8.62, 6.86], [7.81, 5.4, 1.8], [8.61, 5.09, 4.91], [5.26, 3.21, 9.01], [8.11, 7.9, 3.46], [6.01, 2.92, 1.11], [2.21, 4.33, 1.87], [2.97, 10.7, 5.42], [6.46, 0.08, 0.54], [3.5, 7.59, 5.59], [8.21, 1.86, 6.34], [5.82, 0.18, 5.39], [8.9, 9.13, 5.59], [1.55, 6.58, 8.62], [6.65, 0.96, 8.89], [4.37, 1.52, 3.54], [2.12, 7.21, 1.27], [0.46, 2.73, 0.08], [6.31, 5.47, 9.7], [0.08, 5.17, 2.81], [3.99, 4.97, 10.47], [6.84, 4.2, 6.74], [1.17, 10.1, 1.09], [4.81, 2.34, 6.64], [10.03, 5.4, 8.73], [6.63, 2.62, 4.26], [4.37, 10.16, 7.39], [1.97, 2.5, 6.06], [5.74, 5.88, 5.0], [2.14, 6.4, 3.55], [0.31, 8.6, 9.42], [6.25, 8.39, 6.3], [0.87, 5.73, 5.93], [10.42, 7.41, 4.45], [3.2, 2.16, 0.31], [6.64, 0.27, 3.04], [8.68, 9.39, 0.58], [10.43, 3.36, 5.04], [4.58, 5.15, 2.51], [1.79, 9.07, 3.71], [1.94, 0.81, 8.47], [4.39, 5.39, 7.74], [9.01, 2.56, 3.07], [7.92, 9.4, 8.25], [0.8, 5.39, 0.39], [1.56, 1.98, 3.06], [0.0, 0.81, 5.77], [8.59, 6.78, 10.21], [10.24, 7.55, 1.39], [9.56, 0.59, 8.72], [4.22, 10.63, 9.88], [8.18, 3.52, 9.01], [7.61, 6.81, 7.61], [6.27, 7.86, 1.2], [10.64, 3.0, 7.58]], "Si": [[1.45, 5.87, 2.02], [6.84, 8.25, 7.83], [4.33, 9.43, 8.83], [4.91, 4.81, 9.14], [1.5, 8.19, 8.37], [0.37, 2.36, 6.12], [9.39, 8.67, 4.14], [5.82, 1.21, 4.17]], "Sn": [[8.16, 7.27, 1.39], [5.66, 9.57, 1.95], [0.91, 4.89, 7.72], [4.61, 9.37, 5.48], [1.53, 7.62, 5.17], [9.81, 2.44, 9.45], [6.79, 2.49, 7.7], [3.19, 1.17, 7.0], [10.6, 6.81, 10.18], [4.18, 6.44, 3.93], [8.0, 10.63, 9.94], [2.26, 3.89, 10.63], [4.96, 4.36, 6.14]]}}, "density": {"method": "The volume that VASP's r²SCAN+rVV10 gave after the learned potential's quench.", "known_error": "It was 4% from the measured density (root mean square) in 45 oxide glasses and dense films.", "g_per_cm3": 5.52}, "thermal_conductivity": {"method": "Calculated by the harmonic theory of Allen and Feldman, in r²SCAN+rVV10 without spin, by our plane-wave PAW DFT code. That relaxed the cell's atoms again at its volume, to 0.003 eV/Å, and found its force constants by perturbation theory, at 500 eV and Γ. They were interpolated to 4×4×4 wavevectors, with the long-ranged forces of the Born charges. A mode's diffusivity sums its couplings to the others by the heat flux, and we gave that sum's delta function a Gaussian's standard deviation of 1.2 meV, which is four spacings of the lower half of the modes. The modes have Bose–Einstein statistics, and the structure is frozen at every temperature. Anharmonicity, the long free paths of sound waves, any electrons' heat and a film's interfaces are left out.", "known_error": "It usually reads low, and it failed its check on films. For about 55 bulk oxide glasses at room temperature, it gave a median 0.8 of the measured value, and 0.65 to 1.1 for eight in ten. About a quarter of those were measured as diffusivities, which we multiplied by our own heat capacities. For 19 oxide and nitride films the median was 0.8 too, but that range was 0.5 to 1.6, and it predicted the changes between one laboratory's films no better than assuming none. In–Zn and In–Ga–Zn oxides read 0.45 to 0.75, and no oxide of Hf or Zr could be checked. Other temperatures are nearly unchecked, and the cold values can be much lower still, as Si₃N₄'s was at 100 K.", "at_300_k_w_per_m_k": 0.662, "along_x_y_and_z_at_300_k_w_per_m_k": [0.673, 0.637, 0.677], "by_temperature_w_per_m_k": {"100 K": 0.386, "150 K": 0.5, "200 K": 0.575, "250 K": 0.626, "300 K": 0.662, "400 K": 0.707, "500 K": 0.733, "600 K": 0.749}}, "dielectric_response": {"method": "Perturbation theory in r²SCAN+rVV10 by our DFT code, on a shifted 2×2×2 mesh, with the ions' part from the harmonic modes at Γ. One soft mode can dominate that part in a cell.", "known_error": "These weren't themselves checked against measurements. In 356 oxide cells both constants were a median 2% above those of a method in VASP, whose static constant erred by about 25% against measured oxides. That one was 1.6 to 1.8 times too high for five of nine films with much La or Zr, and only 0.4 to 0.6 of the four highest measured constants, those of Nb₂O₅, SrTa₂O₆, LaLuO₃ and a bismuth borate.", "electronic_dielectric_constant": 3.7, "static_dielectric_constant": 11.9, "mean_born_charges_e": {"Ga": 3.06, "In": 3.3, "O": -1.95, "Si": 3.34, "Sn": 3.94}}, "run_times": ["r²SCAN+rVV10 relaxation, perturbation theory with a field and Allen–Feldman sums in our DFT code (98 atoms): 610 s on 16 vCPUs (AMD EPYC)."]}